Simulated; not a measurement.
{"material": "amorphous Hf₇₂W₂₈ oxide", "nominal_atomic_percent": {"Hf": 21.95, "O": 69.51, "W": 8.54}, "how_its_cells_were_made": "The learned potential PET-MAD-S 1.6 cooled 6 melts of about 100 atoms (starting temperature 4300 to 4500 K) at 96 to 99 K/ps, with its pressure corrected to DFT's, to 45% of their starting temperature, and then to 300 K in a few ps. VASP, in r²SCAN+rVV10 without spin, then relaxed each glass's atoms and volume at 0 K. Springs kept the hot anions from pairing. So fast a quench leaves more disorder than a real glass has, and the composition may really crystallise or unmix.", "cell": "Number 4 of 6. One cell's values scatter about the glass's.", "atoms_in_the_cell": {"Hf": 22, "O": 68, "W": 8}, "structure": {"method": "A learned potential's quench, last relaxed in r²SCAN+rVV10 by our DFT code.", "cubic_cell_side_angstrom": 10.684, "positions_angstrom": {"Hf": [[5.94, 6.11, 4.2], [10.2, 10.6, 4.23], [9.86, 6.08, 5.05], [0.8, 2.81, 2.74], [8.87, 4.75, 2.41], [1.46, 4.96, 7.48], [1.21, 1.74, 6.33], [8.7, 0.14, 7.84], [2.59, 7.33, 9.88], [0.96, 8.59, 7.03], [7.18, 9.33, 5.1], [3.79, 3.93, 5.18], [2.54, 7.1, 4.71], [0.4, 4.4, 10.33], [6.11, 8.96, 9.16], [3.28, 4.95, 2.08], [6.33, 2.11, 9.41], [8.51, 7.42, 7.49], [4.8, 6.82, 7.25], [7.64, 9.25, 1.77], [3.77, 4.05, 9.61], [6.85, 2.56, 4.16]], "O": [[7.97, 2.97, 2.58], [6.6, 7.12, 8.21], [9.73, 3.86, 8.85], [1.06, 6.05, 9.3], [8.25, 2.93, 5.51], [9.58, 0.81, 10.12], [3.12, 0.07, 0.07], [2.2, 1.58, 1.83], [0.72, 10.19, 5.87], [2.17, 5.36, 5.67], [8.6, 7.65, 5.52], [0.03, 6.61, 7.01], [8.63, 9.56, 3.5], [6.61, 0.54, 4.14], [7.66, 0.46, 1.42], [0.99, 7.91, 0.51], [7.03, 0.15, 9.12], [5.79, 9.12, 0.76], [5.61, 4.11, 3.86], [7.87, 5.5, 4.0], [0.65, 7.63, 4.93], [4.32, 10.44, 2.63], [10.02, 3.27, 1.11], [2.99, 7.8, 6.54], [3.36, 8.23, 0.92], [2.04, 8.99, 8.73], [0.42, 1.74, 4.48], [5.06, 6.59, 2.14], [0.71, 9.36, 2.93], [4.44, 7.77, 9.15], [4.05, 1.87, 8.99], [10.05, 1.63, 7.27], [1.78, 3.58, 9.14], [6.43, 8.41, 3.21], [7.79, 8.41, 10.28], [1.78, 0.77, 8.04], [5.63, 3.94, 9.11], [9.81, 9.02, 7.96], [1.83, 6.61, 2.66], [10.07, 1.11, 2.34], [5.13, 9.92, 5.56], [7.75, 2.24, 7.91], [2.63, 3.13, 6.66], [10.36, 4.39, 3.67], [8.61, 5.2, 6.74], [7.51, 5.9, 1.04], [10.08, 5.84, 0.86], [3.36, 5.56, 8.2], [2.88, 0.81, 5.09], [3.71, 8.39, 3.7], [7.73, 2.72, 10.67], [3.85, 5.73, 3.96], [4.77, 1.99, 3.04], [2.57, 3.58, 3.56], [0.12, 3.76, 6.4], [4.59, 10.1, 8.22], [1.54, 4.24, 1.33], [5.06, 2.13, 5.48], [8.72, 10.63, 5.76], [8.95, 6.26, 9.17], [7.34, 9.23, 7.3], [5.89, 7.54, 5.61], [3.99, 3.3, 0.95], [9.8, 6.78, 3.1], [9.38, 8.27, 1.25], [3.41, 5.66, 0.16], [5.4, 1.25, 0.38], [5.12, 5.2, 6.11]], "W": [[3.2, 0.23, 8.97], [3.99, 1.4, 1.5], [4.55, 0.56, 4.54], [8.94, 1.63, 0.85], [0.45, 7.76, 2.2], [8.68, 6.85, 0.11], [4.63, 8.38, 2.12], [9.05, 3.42, 7.15]]}}, "density": {"method": "The volume that VASP's r²SCAN+rVV10 gave after the learned potential's quench.", "known_error": "It was 4% from the measured density (root mean square) in 45 oxide glasses and dense films.", "g_per_cm3": 8.83}, "thermal_conductivity": {"method": "Calculated by the harmonic theory of Allen and Feldman, in r²SCAN+rVV10 without spin, by our plane-wave PAW DFT code. That relaxed the cell's atoms again at its volume, to 0.003 eV/Å, and found its force constants by perturbation theory, at 500 eV and Γ. They were interpolated to 4×4×4 wavevectors, with the long-ranged forces of the Born charges. A mode's diffusivity sums its couplings to the others by the heat flux, and we gave that sum's delta function a Gaussian's standard deviation of 1.2 meV, which is four spacings of the lower half of the modes. The modes have Bose–Einstein statistics, and the structure is frozen at every temperature. Anharmonicity, the long free paths of sound waves, any electrons' heat and a film's interfaces are left out.", "known_error": "It usually reads low, and it failed its check on films. For about 55 bulk oxide glasses at room temperature, it gave a median 0.8 of the measured value, and 0.65 to 1.1 for eight in ten. About a quarter of those were measured as diffusivities, which we multiplied by our own heat capacities. For 19 oxide and nitride films the median was 0.8 too, but that range was 0.5 to 1.6, and it predicted the changes between one laboratory's films no better than assuming none. In–Zn and In–Ga–Zn oxides read 0.45 to 0.75, and no oxide of Hf or Zr could be checked. Other temperatures are nearly unchecked, and the cold values can be much lower still, as Si₃N₄'s was at 100 K.", "at_300_k_w_per_m_k": 0.78, "along_x_y_and_z_at_300_k_w_per_m_k": [0.81, 0.744, 0.787], "by_temperature_w_per_m_k": {"100 K": 0.383, "150 K": 0.528, "200 K": 0.639, "250 K": 0.72, "300 K": 0.78, "400 K": 0.857, "500 K": 0.9, "600 K": 0.926}}, "dielectric_response": {"method": "Perturbation theory in r²SCAN+rVV10 by our DFT code, on a shifted 2×2×2 mesh, with the ions' part from the harmonic modes at Γ. One soft mode can dominate that part in a cell.", "known_error": "These weren't themselves checked against measurements. In 356 oxide cells both constants were a median 2% above those of a method in VASP, whose static constant erred by about 25% against measured oxides. That one was 1.6 to 1.8 times too high for five of nine films with much La or Zr, and only 0.4 to 0.6 of the four highest measured constants, those of Nb₂O₅, SrTa₂O₆, LaLuO₃ and a bismuth borate.", "electronic_dielectric_constant": 4.56, "static_dielectric_constant": 22.3, "mean_born_charges_e": {"Hf": 5.26, "O": -2.41, "W": 6.06}}, "run_times": ["r²SCAN+rVV10 relaxation, perturbation theory with a field and Allen–Feldman sums in our DFT code (98 atoms): 826 s on 16 vCPUs (AMD EPYC)."]}